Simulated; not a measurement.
{"formula": "TiSnO4", "space_group": "Cmmm", "property": "refractive index and optical absorption", "method": {"name": "r²SCAN by independent particles, moved to HSE06's gap, without excitons, local fields, phonons or spin–orbit coupling", "program": "dft", "known_error": "In our tests on 54 crystals with direct gaps over 1.2 eV, it missed the refractive index measured below the gap by 3% on average, while Abbe numbers were about a quarter too high, and absorption near the edge was often only half the measured."}, "notes": ["The onsets share the error of HSE06's gap. In our tests on 25 oxides of early transition metals to which it gave 2 to 4 eV, HSE06 missed the measured gap, mostly an edge of absorption, by 0.4 eV on average, and was usually too wide.", "The remaining notes are on the crystal's structure and ground state.", "The gap in r²SCAN is typically 20 to 30% too narrow, by our tests."], "values": {"refractive_index_at_long_wavelengths": 2.16, "electronic_permittivity": 4.67, "refractive_index_at_589_nm": 2.23, "refractive_index_at_589_nm_by_polarisation": {"along a": 2.2, "along b": 2.14, "along c": 2.35}, "birefringence_at_long_wavelengths": 0.192, "birefringence_at_589_nm": 0.209, "abbe_number": 23, "onset_of_direct_absorption_at_1_per_μm_eV": 4.11, "onset_above_band_gap_eV": 0.7, "onset_of_direct_absorption_at_10_per_μm_eV": 4.89, "direct_absorption_at_589_nm_per_μm": 0, "efficiency_of_an_ideal_solar_cell_0.5_μm_thick_by_direct_absorption_percent": 0.1}, "structure": {"cell": {"a": 6.619, "b": 6.643, "c": 3.071}, "sites": [["Ti", "2a", 0, 0, 0], ["Sn", "2c", 0.5, 0, 0.5], ["O", "4g", 0.2969, 0, 0], ["O", "4j", 0, 0.1871, 0.5]], "relaxed_in": "r²SCAN", "starting_structure": "a calculated one from the Materials Project"}, "ground_state": {"method": "r²SCAN", "program": "dft", "energy_above_hull_meV_per_atom": 25, "magnetic_order": "none"}, "notes_on_the_results": {"notes": ["Every transition is moved up by 1.19 eV, which makes the least direct gap 3.41 eV, as in HSE06. That is also its band gap.", "The transition across r²SCAN's least direct gap, at Γ, is forbidden or nearly so: its Kane energy 2|p|²/m is under 0.01 eV. The first transition at that point whose mean Kane energy is 1 eV or more lies 0.70 eV higher.", "Direct absorption that is under 1 per μm, but can still matter in a thick piece, begins at the least direct gap of 3.41 eV.", "Some polarisation reaches 1 per μm at 4.09 eV, and at 4.55 eV all of them do, a spread of 0.46 eV. By axis, it is first reached at 4.09 eV along a, 4.10 eV along b and 4.55 eV along c.", "Up to 10 eV, the mean ε₂, smoothed, has peaks of 9.0 at 5.5 eV and 6.2 at 8.3 eV."]}, "run_times": {"this_property": ["HSE06 single point (6 atoms, 128 k-points): 10 s on 16 vCPUs (Intel Xeon).", "r²SCAN single point with independent-particle optics, 2 runs (6 atoms, 216 k-points): 5 s (1 k-point for the optics, 14 empty bands) and 43 s (22 empty bands) on 4 vCPUs (AMD EPYC).", "Together these used 5.9 vCPU-minutes."]}}